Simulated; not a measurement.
{"material": "HgTaS2", "space_group": "R-3m (166)", "method": "Plane-wave PAW DFT in our DFT code, on a perfect, fully ordered crystal, which may really be disordered, or stable only at another pressure or temperature. The main method, r²SCAN, relaxed it at 0 K within its space group, and searched its primitive cell for a lower electronic or magnetic state. Its Fermi surface is in r²SCAN, PBEsol, LAK (the meta-GGA of Lebeda, Aschebrock and Kümmel), HSE06 and r²SCAN with spin–orbit coupling, all from that structure and any moments, with no further search. Spin–orbit coupling is left out unless it's named. The interpolated bands were cut into sheets at a row of energies, for a thermal mean at 295 K, and Chambers's formula was summed over the electrons' semiclassical orbits on them, without magnetic breakdown. Except in any section on phonons, the scattering isn't calculated. Every state is assumed to have either the same mean free path λ or the same relaxation time, whose size then cancels from the weak-field Hall coefficient. The Hall tensors for assumed scattering in r²SCAN, PBEsol, LAK, HSE06 and r²SCAN with spin–orbit coupling, at 295 and 0 K, and any bands' parts of them, come instead from further runs, in which our own code summed the weak-field limit of Chambers's formula over the sheets' triangles, with no orbits. Those sheets were cut at the usual accuracy.", "definitions": "The Hall tensor R is that of E = (R B) × J, and is negative for electrons. Its mean is a third of its trace. The Hall density is 1/|eR|, from that mean, and counts the carriers only for a single round pocket. ρλ is the resistivity times an equal path, and its mean is that of the mean conductivity. The Hall mobility is the size of the mean R over the mean resistivity, so in an anisotropic metal it mixes directions. It's left out where the anisotropy is extreme, or puts it above the mobility for every choice of axes. The ballistic conductance is per area of the named plane. x lies along a, y in the plane of a and b, and z at right angles to both.", "tests": "Our tests, as shares of a Hall tensor's largest component (or of 0.5e-10 m³/C, if that is more), for assumed scattering: in the main method, finer meshes and sheets moved about 4,000 metals' tensors at 0 K by a median 0.3%, about one in 100 by over 10%, and the worst by 56%. Our own sum over the triangles stands in for the orbits where the usual sheets failed, where ρλ differs over tenfold between directions, or where the tensors at 0 and 295 K lie very far apart. In PBEsol, VASP with BoltzTraP2 repeated 131 cells of up to 8 atoms within a median 2.5% for equal paths and 5% for equal times, though a tenth were over about 20% off, and the worst 73%. The finer settings moved the mean transverse magnetoresistance at 100 T nm by a median 0.3% of itself and up to 20%, where it's over 0.001%. HSE06's k-mesh is twice as coarse as the others', and neither it nor the phonons' meshes were tested.", "lab_check": "Our Hall coefficients missed their lab check, which was fixed beforehand for equal paths. In 15 nonmagnetic compounds at room temperature, two of them silicides and none an aluminide, the main method's differed from the measured ones by a median 59%, with one sign wrong, and 5 of 14 elements' signs were wrong too. For equal times the compounds' differed by 57%, with no sign wrong. With the phonons' own scattering they differed by 39%, with no sign wrong, in the 14 that gave a value. Most of the measurements are of films or were read off figures, and three doubtful ones were left out. Other studies of three of our worst misses, which we looked for only afterwards, differ from those used by up to tenfold and lie nearer to ours, so these figures may overstate our errors up to twofold.", "doubts": ["Dispersion may matter to its structure, and was left out, so any weakly bound layers or chains may lie too far apart.", "Some of these results are doubtful; see the notes after them."], "with_the_phonons'_scattering": {"method": "The linearised Boltzmann equation was solved at 295 K, at each functional's own 0 K lattice and without spin–orbit coupling, with harmonic phonons and their couplings from density-functional perturbation theory. It leaves out thermal expansion, anharmonicity, defects and all other scattering. The mean free path is ρλ over the resistivity, averaged over three axes.", "no_result": {"r²SCAN": "Its harmonic phonons have imaginary modes, of up to 11i meV, beside which the scattering has no converged value.", "PBEsol": "Its harmonic phonons have imaginary modes, of up to 8.1i meV, beside which the scattering has no converged value.", "RPBE": "Its harmonic phonons have imaginary modes, of up to 13i meV, beside which the scattering has no converged value."}}, "Hall_coefficient_at_295_K_for_assumed_scattering_1e-10_m3_C": {"r²SCAN": {"equal_mean_free_paths": {"field along a": -2.21, "field along c": -3.65, "mean": -2.69}, "equal_relaxation_times": {"field along a": -1.4, "field along c": -2.83, "mean": -1.87}}, "PBEsol": {"equal_mean_free_paths": {"field along a": -1.28, "field along c": -3.36, "mean": -1.98}, "equal_relaxation_times": {"field along a": -0.25, "field along c": -2.83, "mean": -1.11}}, "LAK": {"equal_mean_free_paths": {"field along a": -2.26, "field along c": -3.74, "mean": -2.75}, "equal_relaxation_times": {"field along a": -2.23, "field along c": -2.84, "mean": -2.43}}, "HSE06": {"equal_mean_free_paths": {"field along a": -1.64, "field along c": -3.68, "mean": -2.32}, "equal_relaxation_times": {"field along a": -1.71, "field along c": -3.13, "mean": -2.18}}, "r²SCAN with spin–orbit coupling": {"equal_mean_free_paths": {"field along a": -2.46, "field along c": -3.31, "mean": -2.74}, "equal_relaxation_times": {"field along a": -1.16, "field along c": -2.83, "mean": -1.72}}}, "its_mean_for_equal_paths": {"sign": "All 5 methods with a value have it negative, though they share that assumption.", "range_across_methods_1e-10_m3_C": 0.77, "as_percent_of_their_mean_size": 31.0}, "from_that_mean": {"r²SCAN": {"sign": "as of electrons", "Hall_density_1e22_per_cm3": 2.32, "Hall_density_per_atom": 0.522, "Hall_mobility_for_each_nm_of_path_cm2_V_s": 1.35}, "PBEsol": {"sign": "as of electrons", "Hall_density_1e22_per_cm3": 3.16, "Hall_density_per_atom": 0.712, "Hall_mobility_for_each_nm_of_path_cm2_V_s": 1.01}, "LAK": {"sign": "as of electrons", "Hall_density_1e22_per_cm3": 2.27, "Hall_density_per_atom": 0.511, "Hall_mobility_for_each_nm_of_path_cm2_V_s": 1.35}, "HSE06": {"sign": "as of electrons", "Hall_density_1e22_per_cm3": 2.69, "Hall_density_per_atom": 0.605, "Hall_mobility_for_each_nm_of_path_cm2_V_s": 1.13}, "r²SCAN with spin–orbit coupling": {"sign": "as of electrons", "Hall_density_1e22_per_cm3": 2.28, "Hall_density_per_atom": 0.512, "Hall_mobility_for_each_nm_of_path_cm2_V_s": 1.4}}, "by_band_in_r²SCAN_for_equal_paths": {"about": "The bands near the Fermi level, upwards in energy, but for those with next to no part. Two that a screw axis sticks together on a face of the zone count as one.", "bands": [{"percent_of_the_conductivity": 0.0, "part_of_the_mean_Hall_coefficient_1e-10_m3_C": 0.007}, {"percent_of_the_conductivity": 99.8, "part_of_the_mean_Hall_coefficient_1e-10_m3_C": -2.62}, {"percent_of_the_conductivity": 0.2, "part_of_the_mean_Hall_coefficient_1e-10_m3_C": -0.037}, {"percent_of_the_conductivity": 0.0, "part_of_the_mean_Hall_coefficient_1e-10_m3_C": -0.045}]}, "magnetoresistance": {"about": "The rise of the resistivity in a field, in % and to no finer than 0.001, for equal paths. It depends only on the field times the path. A mean is over fields and currents along x, y and z. These values have no lab check.", "transverse_mean": {"r²SCAN": {"100 T nm": 0.65, "1000 T nm": 30.0}, "PBEsol": {"100 T nm": 0.72, "1000 T nm": 27.0}, "LAK": {"100 T nm": 0.54, "1000 T nm": 29.0}, "HSE06": {"100 T nm": 0.54, "1000 T nm": 29.0}, "r²SCAN with spin–orbit coupling": {"100 T nm": 0.68, "1000 T nm": 29.0}}, "longitudinal_mean": {"r²SCAN": {"100 T nm": 0.3, "1000 T nm": 16.0}, "PBEsol": {"100 T nm": 0.29, "1000 T nm": 14.0}, "LAK": {"100 T nm": 0.28, "1000 T nm": 16.0}, "HSE06": {"100 T nm": 0.31, "1000 T nm": 17.0}, "r²SCAN with spin–orbit coupling": {"100 T nm": 0.3, "1000 T nm": 14.0}}, "in_r²SCAN_at_100_T_nm": {"field along x": {"current along x": 0.068, "current along y": 0.096, "current along z": 1.5}, "field along y": {"current along x": 0.096, "current along y": 0.067, "current along z": 1.5}, "field along z": {"current along x": 0.41, "current along y": 0.41, "current along z": 0.78}}}, "Fermi_surface": {"r²SCAN": {"rho_lambda_1e-16_ohm_m2": {"along a": 14.1, "along c": 124.0, "mean": 20.0}, "mean_speed_1e5_m_s": 5.89, "ballistic_conductance_1e15_S_m2": {"(0001)": 0.145, "(10-10)": 0.467, "(11-20)": 0.461, "(10-11)": 0.464}}, "PBEsol": {"rho_lambda_1e-16_ohm_m2": {"along a": 14.2, "along c": 84.4, "mean": 19.6}, "mean_speed_1e5_m_s": 5.65, "ballistic_conductance_1e15_S_m2": {"(0001)": 0.172, "(10-10)": 0.467, "(11-20)": 0.463, "(10-11)": 0.463}}, "LAK": {"rho_lambda_1e-16_ohm_m2": {"along a": 14.3, "along c": 152.0, "mean": 20.4}, "mean_speed_1e5_m_s": 6.05, "ballistic_conductance_1e15_S_m2": {"(0001)": 0.132, "(10-10)": 0.46, "(11-20)": 0.454, "(10-11)": 0.456}}, "HSE06": {"rho_lambda_1e-16_ohm_m2": {"along a": 14.3, "along c": 158.0, "mean": 20.5}, "mean_speed_1e5_m_s": 7.03, "ballistic_conductance_1e15_S_m2": {"(0001)": 0.129, "(10-10)": 0.459, "(11-20)": 0.453, "(10-11)": 0.456}}, "r²SCAN with spin–orbit coupling": {"rho_lambda_1e-16_ohm_m2": {"along a": 14.0, "along c": 96.8, "mean": 19.6}, "mean_speed_1e5_m_s": 5.71, "ballistic_conductance_1e15_S_m2": {"(0001)": 0.16, "(10-10)": 0.472, "(11-20)": 0.466, "(10-11)": 0.468}}}, "at_0_K": {"Hall_coefficient_1e-10_m3_C": {"r²SCAN": {"equal_mean_free_paths": {"field along a": -2.78, "field along c": -3.58, "mean": -3.05}, "equal_relaxation_times": {"field along a": -1.58, "field along c": -2.79, "mean": -1.98}}}, "largest_change_of_a_component_with_finer_meshes_and_sheets_in_r²SCAN": {"equal_mean_free_paths": {"1e-10_m3_C": 0.011, "percent_of_the_largest_component": 0.3}, "equal_relaxation_times": {"1e-10_m3_C": 0.008, "percent_of_the_largest_component": 0.3}}}, "copper_calculated_likewise": {"Hall_coefficient_at_295_K_1e-10_m3_C": {"with_the_phonons'_scattering": {"r²SCAN": -0.399, "PBEsol": -0.389, "RPBE": -0.477}, "equal_mean_free_paths": {"r²SCAN": -0.357, "PBEsol": -0.358, "LAK": -0.35, "HSE06": -0.375}, "equal_relaxation_times": {"r²SCAN": -0.452, "PBEsol": -0.453, "LAK": -0.444, "HSE06": -0.472}}, "transverse_magnetoresistance_at_100_T_nm_percent": {"r²SCAN": 0.027, "PBEsol": 0.027, "LAK": 0.027, "HSE06": 0.028}}, "structure_in_r²SCAN": {"conventional_cell": {"lengths_A": [3.3712, 3.3712, 27.4524], "angles_deg": [90.0, 90.0, 120.0]}, "primitive_vectors_A": [[1.6856, 0.9732, 9.1508], [-1.6856, 0.9732, 9.1508], [0.0, -1.9464, 9.1508]], "fractional_sites": [["Hg", 0.0, 0.0, 0.0], ["Ta", 0.5, 0.5, 0.5], ["S", 0.2221, 0.2221, 0.2221], ["S", 0.7779, 0.7779, 0.7779]]}, "notes_on_the_results": {"doubts": ["Its lattice has imaginary harmonic phonons at 295 K in r²SCAN, PBEsol and RPBE, of up to 13i meV. Whether the real crystal keeps this structure wasn't calculated. In r²SCAN and RPBE the program warned that its phonons hadn't converged with their meshes.", "In r²SCAN its ρλ differs 8.8-fold between directions, so a polycrystal's Hall coefficient can lie far from this mean."]}, "run_times": ["r²SCAN relaxation of the crystal, with a search for lower electronic states, in our DFT code (4 atoms): 174 s on 32 vCPUs (Intel Xeon).", "r²SCAN Fermi sheets at 295 K, with their orbits in a magnetic field, in our DFT code (4 atoms): 116 s on 16 vCPUs (Intel Xeon).", "r²SCAN Fermi sheets at 0 K, with their orbits in a magnetic field, in our DFT code, 2 runs (4 atoms): 18 to 54 s each on 16 vCPUs (AMD EPYC, Intel Xeon).", "PBEsol Fermi sheets at 295 K, with their orbits in a magnetic field, in our DFT code (4 atoms): 34 s on 16 vCPUs (AMD EPYC).", "LAK Fermi sheets at 295 K, with their orbits in a magnetic field, in our DFT code (4 atoms): 45 s on 16 vCPUs (Intel Xeon).", "HSE06 Fermi sheets at 295 K, with their orbits in a magnetic field, in our DFT code (4 atoms): 163 s on 16 vCPUs (AMD EPYC 9755).", "r²SCAN with spin–orbit coupling Fermi sheets at 295 K, with their orbits in a magnetic field, in our DFT code (4 atoms): 133 s on 16 vCPUs (Intel Xeon).", "r²SCAN phonons and their Hall coefficient, in our DFT code (4 atoms): 4,470 s on 32 vCPUs (Intel Xeon).", "PBEsol relaxation of the crystal, with a search for lower electronic states, in our DFT code (4 atoms): 162 s on 32 vCPUs (Intel Xeon).", "PBEsol phonons and their Hall coefficient, in our DFT code (4 atoms): 1,346 s on 32 vCPUs (Intel Xeon).", "RPBE relaxation of the crystal, with a search for lower electronic states, in our DFT code (4 atoms): 221 s on 32 vCPUs (Intel Xeon).", "RPBE phonons and their Hall coefficient, in our DFT code (4 atoms): 3,512 s on 32 vCPUs (Intel Xeon).", "r²SCAN Fermi sheets at 295 K, for the sum over their triangles, in our DFT code (4 atoms): 168 s on 16 vCPUs (AMD EPYC).", "PBEsol Fermi sheets at 295 K, for the sum over their triangles, in our DFT code (4 atoms): 65 s on 16 vCPUs (Intel Xeon).", "LAK Fermi sheets at 295 K, for the sum over their triangles, in our DFT code (4 atoms): 122 s on 16 vCPUs (Intel Xeon).", "HSE06 Fermi sheets at 295 K, for the sum over their triangles, in our DFT code (4 atoms): 154 s on 16 vCPUs (AMD EPYC).", "r²SCAN with spin–orbit coupling Fermi sheets at 295 K, for the sum over their triangles, in our DFT code (4 atoms): 470 s on 16 vCPUs (Intel Xeon).", "r²SCAN Fermi sheets at 0 K, for the sum over their triangles, in our DFT code (4 atoms): 83 s on 16 vCPUs (Intel Xeon)."]}